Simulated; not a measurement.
{"formula": "Si2Te3S", "space_group": "Cm", "property": "band gap under pressure", "method": {"name": "r²SCAN+rVV10, from cells of slightly less and more volume with the shape and atoms relaxed, at 0 K", "program": "dft", "known_error": "In our tests of r²SCAN on nine mostly stiff crystals without moments, the gap's dE/d ln V was on average 1.0 eV from the measured one and its dE/dP 7 meV per GPa, though a soft crystal's error per GPa can be many times that."}, "notes": ["Its molecules, chains or layers are only weakly bound to one another, so the modulus, and any slope per GPa, is rough.", "The slopes leave out spin–orbit coupling, which can change them.", "The remaining notes are on the crystal's structure and ground state.", "Without spin–orbit coupling, a narrow gap in r²SCAN+rVV10 of a compound of Sb, Te, Hg or Tl can be too wide as well as too narrow."], "caution": "Some of these results are doubtful; see the notes after them.", "structure": {"cell": {"a": 11.691, "b": 6.172, "c": 6.511, "beta": 122.79}, "sites": [["Si", "4b", 0, 0.2403, 0], ["Te", "2a", 0.1334, 0, 0.366], ["Te", "2a", 0.3617, 0, 0.0793], ["Te", "2a", 0.6264, 0, 0.8926], ["S", "2a", 0.894, 0, 0.717]], "relaxed_in": "r²SCAN+rVV10", "starting_structure": "a calculated one from the Open Quantum Materials Database"}, "values": {"gap_slope_with_pressure_meV_per_GPa": -310, "gap_slope_with_log_volume_eV": 3.16, "least_direct_gap_slope_with_log_volume_eV": 2.06, "hydrostatic_bulk_modulus_GPa": 10.2}, "ground_state": {"method": "r²SCAN+rVV10", "program": "dft", "energy_above_hull_meV_per_atom": 52, "band_gap_eV": 0.87, "band_gap_with_spin_orbit_eV": 0.88, "magnetic_order": "none"}, "notes_on_the_results": {"notes": ["With 2% less and more volume (steps of 0.02 in ln V), and the shape and atoms relaxed, the pressure changes by +0.22 and −0.19 GPa, which is a bulk modulus of 10.2 GPa. Each 1% of volume changes a by 0.38%, b by 0.10% and c by 0.47%, and the angles too.", "The r²SCAN+rVV10 gap changes by −64 meV when squeezed and by +63 meV when stretched, so dE/d ln V is 3.16 eV and dE/dP is −309.5 meV per GPa.", "The least direct gap changes by −40 meV when squeezed and by +42 meV when stretched, so its dE/d ln V is 2.06 eV and its dE/dP is −201.7 meV per GPa.", "In this method a strain lowers the structure's energy, so it is mechanically unstable, and these results are for it with its symmetry kept."]}, "run_times": {"this_property": ["r²SCAN+rVV10 relaxation in a fixed cell, 7 runs (6 atoms, 200 k-points): from 9 s (1 step) to 25 s (5 steps) on 16 vCPUs (AMD EPYC), summing to 1.9 min.", "r²SCAN+rVV10 single point with band energies, 3 runs (6 atoms, bands at 66 k-points): from 21 s (5×5×5 k-mesh) to 23 s (120 k-points) on 4 vCPUs (AMD EPYC), summing to 66 s.", "Together these used 34 vCPU-minutes."]}}